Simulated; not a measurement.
{"material": "phosphorene on SiH", "family": "stacked monolayers of unlike semiconductors", "design": {"first": "SiH", "second": "phosphorene"}, "what": "The band offsets of one monolayer on another. The barrier for an electron is the second sheet's conduction edge less the first's, and for a hole the first's valence edge less the second's. Where a sheet's two faces are of different elements, the one named last faces the other sheet. A polar sheet's free structure may be given either way up. No sheet's stability was tested. Structures are Cartesian, in Å.", "method": "Each free sheet is relaxed in r²SCAN+rVV10 within its structure type, after a rough relaxation in PBEsol. Its band edges against the vacuum are HSE06's, with r²SCAN's shift by spin–orbit coupling. A slightly strained common cell, relaxed in r²SCAN+rVV10, adds the dipole that joining makes. It stands for a twisted or incommensurate stack, on which the spacing and binding depend. The sheets' mixing of states and screening of each other are left out, as are excitons, and an alloy is one ordered cell. All is in VASP, without spin polarisation.", "check_against_measurements": {"summary": "No barrier for electrons was scored against a measurement in this family. Five between dichalcogenides of Mo, W or Pt were missed by 0.07 eV on average (Baranowski 2017, Li 2021, Catanzaro 2023, Zhao 2024, Zhang 2025). The one that was found for another sheet, from MoS₂ into BN, is converted from two measurements for holes that disagree (Xing 2020, Huberich 2026), and the calculation is 1.3 eV under their mean. The barrier for holes failed its check, mostly through doubtful measurements that it missed by up to 2.8 eV, as from WSe₂ into SnS₂ (Zribi 2019). It was 0.4 to 0.5 eV too small into BN from three dichalcogenides (Ulstrup 2019, Sushko 2020, Magorrian 2022), and 0.4 too large from MoSe₂ into PbI₂ (Xiao 2020). From WS₂ into GaS it is 0.97 eV, against 0.58 for stoichiometric GaS and 0.92 for a sulphur-poor film (Lu 2021). The least change below is a guess from those misses. No binding energy was checked.", "properties": {"barrier for electrons": {"bar": "unchecked", "least_change_taken_as_resolved": "0.6 eV"}}, "failed": {"barrier for holes": "an error in a change of 1.12 eV, against a bar of 0.35 and 1.07 for predicting no change, mostly through three doubtful measurements among nine"}}, "caution": "Some of these results are doubtful; see the notes after them.", "first": {"name": "SiH", "formula": "SiH", "structure_type": "a honeycomb capped on both sides", "edges_against_the_facing_vacuum_eV": {"r2SCAN": {"valence": -5.288, "conduction": -2.831}, "HSE06": {"valence": -5.566, "conduction": -2.642}, "HSE06_with_spin_orbit_shift": {"valence": -5.55, "conduction": -2.643}}, "edges_in_this_cell's_zone": ["Γ", "M"], "gap_eV": 2.907, "least_direct_gap_eV": 3.195, "vacuum_rise_from_far_to_facing_side_eV": -0.0, "before_relaxing": {"symbols": ["H", "Si", "Si", "H"], "cell": [[3.7074, 0.0, 0.0], [-1.8537, 3.210703, 0.0], [0.0, 0.0, 17.428893]], "positions": [[0.0, 0.0, 7.0], [0.0, 0.0, 8.42], [-0.0, 2.140468, 9.008893], [-0.0, 2.140468, 10.428893]]}, "relaxed": {"symbols": ["H", "Si", "Si", "H"], "cell": [[3.856507, 0.0, 0.0], [-1.928253, 3.339833, 0.0], [0.0, 0.0, 17.708693]], "positions": [[0.0, 0.0, 7.0], [0.0, 0.0, 8.491607], [0.0, 2.226555, 9.217086], [0.0, 2.226555, 10.708693]]}}, "second": {"name": "phosphorene", "formula": "P", "structure_type": "puckered, like black phosphorus", "edges_against_the_facing_vacuum_eV": {"r2SCAN": {"valence": -5.189, "conduction": -4.121}, "HSE06": {"valence": -5.442, "conduction": -3.887}, "HSE06_with_spin_orbit_shift": {"valence": -5.441, "conduction": -3.887}}, "edges_in_this_cell's_zone": ["0.09 Å⁻¹ from Γ", "Γ"], "gap_eV": 1.554, "least_direct_gap_eV": 1.555, "vacuum_rise_from_far_to_facing_side_eV": 0.0, "before_relaxing": {"symbols": ["P", "P", "P", "P"], "cell": [[3.2956, 0.0, 0.0], [0.0, 4.5368, 0.0], [0.0, 0.0, 16.0972]], "positions": [[0.0, 0.362944, 9.0972], [1.6478, 1.905456, 9.0972], [1.6478, 2.631344, 7.0], [0.0, -0.362944, 7.0]]}, "relaxed": {"symbols": ["P", "P", "P", "P"], "cell": [[3.280529, 0.0, 0.0], [0.0, 4.582374, 0.0], [0.0, 0.0, 16.082284]], "positions": [[0.0, 0.414175, 9.082284], [1.640265, 1.877012, 9.082284], [1.640265, 2.705361, 7.0], [0.0, 4.168199, 7.0]]}}, "alignment": "type I, with both carriers lowest in phosphorene", "barriers_from_first_into_second_eV": {"electron": -1.215, "hole": -0.138}, "stack": {"principal_strains": [[-0.0002, -0.0135], [0.014, 0.0002]], "spacing_A": 2.7, "rigid_binding_meV_per_A2": 10.32, "rise_of_second_sheet_by_the_dipole_eV": 0.029, "before_relaxing": {"symbols": ["H", "Si", "Si", "H", "H", "Si", "Si", "H", "H", "Si", "Si", "H", "H", "Si", "Si", "H", "H", "Si", "Si", "H", "H", "Si", "Si", "H", "H", "Si", "Si", "H", "H", "Si", "Si", "H", "H", "Si", "Si", "H", "H", "Si", "Si", "H", "H", "Si", "Si", "H", "H", "Si", "Si", "H", "P", "P", "P", "P", "P", "P", "P", "P", "P", "P", "P", "P", "P", "P", "P", "P", "P", "P", "P", "P", "P", "P", "P", "P", "P", "P", "P", "P", "P", "P", "P", "P", "P", "P", "P", "P", "P", "P", "P", "P"], "cell": [[11.421338, 0.0, 0.0], [-3.883809, 13.348493, 0.0], [0.0, 0.0, 22.580977]], "positions": [[5.653147, 10.01137, 7.0], [5.653147, 10.01137, 8.491607], [5.66593, 7.786621, 9.217086], [5.66593, 7.786621, 10.708693], [7.575877, 6.674246, 7.0], [7.575877, 6.674246, 8.491607], [7.58866, 4.449498, 9.217086], [7.58866, 4.449498, 10.708693], [9.498607, 3.337123, 7.0], [9.498607, 3.337123, 8.491607], [9.51139, 1.112375, 9.217086], [9.51139, 1.112375, 10.708693], [1.846034, 10.01137, 7.0], [1.846034, 10.01137, 8.491607], [1.858817, 7.786621, 9.217086], [1.858817, 7.786621, 10.708693], [3.768765, 6.674246, 7.0], [3.768765, 6.674246, 8.491607], [3.781548, 4.449498, 9.217086], [3.781548, 4.449498, 10.708693], [5.691495, 3.337123, 7.0], [5.691495, 3.337123, 8.491607], [5.704278, 1.112375, 9.217086], [5.704278, 1.112375, 10.708693], [7.614225, 0.0, 7.0], [7.614225, 0.0, 8.491607], [3.7432, 11.123744, 9.217086], [3.7432, 11.123744, 10.708693], [-1.961078, 10.01137, 7.0], [-1.961078, 10.01137, 8.491607], [-1.948295, 7.786621, 9.217086], [-1.948295, 7.786621, 10.708693], [-0.038348, 6.674246, 7.0], [-0.038348, 6.674246, 8.491607], [-0.025565, 4.449498, 9.217086], [-0.025565, 4.449498, 10.708693], [1.884382, 3.337123, 7.0], [1.884382, 3.337123, 8.491607], [1.897165, 1.112375, 9.217086], [1.897165, 1.112375, 10.708693], [3.807113, 0.0, 7.0], [3.807113, 0.0, 8.491607], [-0.063913, 11.123744, 9.217086], [-0.063913, 11.123744, 10.708693], [0.0, 0.0, 7.0], [0.0, 0.0, 8.491607], [7.550312, 11.123744, 9.217086], [7.550312, 11.123744, 10.708693], [-1.312196, 11.090093, 13.498693], [0.857705, 10.607495, 13.498693], [1.543138, 11.090092, 15.580977], [1.794143, 13.277194, 15.580977], [0.606699, 8.420395, 13.498693], [2.7766, 7.937796, 13.498693], [3.462033, 8.420394, 15.580977], [3.713039, 10.607495, 15.580977], [4.398473, 11.090093, 13.498693], [6.568373, 10.607495, 13.498693], [7.253807, 11.090092, 15.580977], [7.504812, 13.277194, 15.580977], [2.525595, 5.750696, 13.498693], [4.695495, 5.268098, 13.498693], [5.380929, 5.750695, 15.580977], [5.631934, 7.937797, 15.580977], [6.317368, 8.420395, 13.498693], [8.487269, 7.937796, 13.498693], [9.172702, 8.420394, 15.580977], [-1.99763, 10.607495, 15.580977], [0.652717, 0.411299, 13.498693], [-1.061191, 13.277193, 13.498693], [3.508051, 0.411298, 15.580977], [3.759056, 2.5984, 15.580977], [4.44449, 3.080998, 13.498693], [6.614391, 2.598399, 13.498693], [7.299824, 3.080997, 15.580977], [7.55083, 5.268098, 15.580977], [8.236264, 5.750696, 13.498693], [-1.015173, 5.268098, 13.498693], [-0.32974, 5.750695, 15.580977], [-0.078735, 7.937797, 15.580977], [6.363386, 0.411299, 13.498693], [4.649478, 13.277193, 13.498693], [9.21872, 0.411298, 15.580977], [9.469725, 2.5984, 15.580977], [10.155159, 3.080998, 13.498693], [0.903722, 2.598399, 13.498693], [1.589155, 3.080997, 15.580977], [1.840161, 5.268098, 15.580977]]}, "relaxed": {"symbols": ["H", "Si", "Si", "H", "H", "Si", "Si", "H", "H", "Si", "Si", "H", "H", "Si", "Si", "H", "H", "Si", "Si", "H", "H", "Si", "Si", "H", "H", "Si", "Si", "H", "H", "Si", "Si", "H", "H", "Si", "Si", "H", "H", "Si", "Si", "H", "H", "Si", "Si", "H", "H", "Si", "Si", "H", "P", "P", "P", "P", "P", "P", "P", "P", "P", "P", "P", "P", "P", "P", "P", "P", "P", "P", "P", "P", "P", "P", "P", "P", "P", "P", "P", "P", "P", "P", "P", "P", "P", "P", "P", "P", "P", "P", "P", "P"], "cell": [[11.421338, 0.0, 0.0], [-3.883809, 13.348493, 0.0], [0.0, 0.0, 22.501481]], "positions": [[5.652974, 10.010678, 7.000266], [5.652107, 10.00815, 8.492314], [5.667766, 7.78988, 9.224807], [5.665087, 7.785911, 10.716936], [7.575989, 6.673284, 7.000016], [7.574457, 6.670174, 8.492014], [7.59095, 4.453106, 9.228029], [7.589049, 4.449069, 10.719832], [9.498848, 3.336768, 7.0], [9.496629, 3.333459, 8.49204], [9.514454, 1.117665, 9.228323], [9.513255, 1.114199, 10.720218], [1.845253, 10.009966, 7.001047], [1.844558, 10.008275, 8.492809], [1.860075, 7.789707, 9.222235], [1.858481, 7.786401, 10.714404], [3.767708, 6.672946, 7.000376], [3.767585, 6.670895, 8.492184], [3.7831, 4.453307, 9.224153], [3.780274, 4.449556, 10.716318], [5.690517, 3.336843, 7.000179], [5.690637, 3.334533, 8.492055], [5.705915, 1.118032, 9.224151], [5.7026, 1.114122, 10.716463], [7.613612, 4.8e-05, 7.000284], [7.613431, -0.002267, 8.492315], [3.744812, 11.128826, 9.223132], [3.741719, 11.125047, 10.715554], [-1.960632, 10.010209, 7.00021], [-1.963377, 10.007423, 8.492067], [-1.944946, 7.789829, 9.225254], [-1.944913, 7.786957, 10.717582], [-0.037881, 6.672668, 7.000277], [-0.040495, 6.669934, 8.492104], [-0.023138, 4.452484, 9.225914], [-0.022669, 4.449972, 10.718312], [1.884632, 3.336099, 7.000852], [1.882466, 3.333639, 8.49267], [1.898649, 1.116763, 9.224867], [1.898981, 1.11476, 10.717137], [3.806851, -0.000826, 7.001242], [3.805422, -0.002707, 8.493332], [-0.062767, 11.128014, 9.222226], [-0.063261, 11.125792, 10.714461], [0.000357, -0.000276, 7.000206], [-0.002293, -0.003343, 8.492219], [7.553879, 11.128831, 9.226167], [7.553339, 11.125734, 10.718221], [-1.307867, 11.087472, 13.415251], [0.850296, 10.608977, 13.419117], [1.5508, 11.090075, 15.498082], [1.785336, 13.277466, 15.49621], [0.614644, 8.420658, 13.415361], [2.771524, 7.940934, 13.416486], [3.471097, 8.41991, 15.495466], [3.70059, 10.607458, 15.501481], [4.405732, 11.085972, 13.428976], [6.556221, 10.608583, 13.425012], [7.264086, 11.091034, 15.499219], [7.497241, 13.27781, 15.492091], [2.533899, 5.751782, 13.411935], [4.688298, 5.270988, 13.413507], [5.388711, 5.749417, 15.493995], [5.619632, 7.936895, 15.499837], [6.326554, 8.421017, 13.426957], [8.476159, 7.941718, 13.423605], [-2.237466, 8.420527, 15.496668], [-2.007802, 10.608114, 15.495012], [0.661066, 0.40893, 13.41198], [-1.067879, 13.275827, 13.412187], [3.518534, 0.410274, 15.49144], [3.749772, 2.597543, 15.491899], [4.453215, 3.076555, 13.413319], [6.605761, 2.596764, 13.413813], [7.310058, 3.079405, 15.492037], [7.53909, 5.268138, 15.493973], [8.244173, 5.753265, 13.418654], [-1.026129, 5.272689, 13.416856], [-0.320921, 5.749523, 15.49463], [-0.088633, 7.937838, 15.493004], [6.373457, 0.405988, 13.420243], [4.640179, 13.274713, 13.41652], [9.231004, 0.411122, 15.492269], [9.460387, 2.597509, 15.49147], [10.162947, 3.079498, 13.411861], [0.894087, 2.598897, 13.412856], [1.598865, 3.079049, 15.491778], [1.829971, 5.268835, 15.490444]]}}, "notes_on_the_results": {"warnings": ["One barrier is too near zero for this method to settle the type of alignment."]}, "run_times": ["r²SCAN+rVV10 relaxation of a free sheet in VASP, on 8×8 k-points (4 atoms): 206 s on 16 vCPUs (AMD EPYC).", "r²SCAN and HSE06 bands of a free sheet in VASP, on 12×12 k-points (4 atoms): 108 s on 16 vCPUs (Intel Xeon).", "r²SCAN bands of a free sheet with spin–orbit coupling in VASP, on 24×24 k-points (4 atoms): 93 s on 16 vCPUs (AMD EPYC).", "r²SCAN+rVV10 relaxation of a free sheet in VASP, on 10×7 k-points (4 atoms): 327 s on 16 vCPUs (Intel Xeon).", "r²SCAN and HSE06 bands of a free sheet in VASP, on 14×10 k-points (4 atoms): 232 s on 16 vCPUs (AMD EPYC).", "r²SCAN bands of a free sheet with spin–orbit coupling in VASP, on 42×30 k-points (4 atoms): 852 s on 16 vCPUs (AMD EPYC).", "r²SCAN+rVV10 search for the stack's spacing in VASP, on 2×2 k-points (88 atoms): 2,154 s on 60 vCPUs (Intel Xeon).", "r²SCAN+rVV10 relaxation of the stack in VASP, on 2×2 k-points (88 atoms): 709 s on 60 vCPUs (AMD EPYC).", "r²SCAN+rVV10 energy and dipole of the stack in VASP, on 2×2 k-points (88 atoms): 464 s on 60 vCPUs (AMD EPYC).", "r²SCAN+rVV10 energy and dipole of the stack's lower sheet in VASP, on 2×2 k-points (48 atoms): 178 s on 60 vCPUs (AMD EPYC).", "r²SCAN+rVV10 energy and dipole of the stack's upper sheet in VASP, on 2×2 k-points (40 atoms): 253 s on 60 vCPUs (AMD EPYC)."]}